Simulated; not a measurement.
{"formula": "Pt2Al3", "space_group": "P-3m1", "property": "plasma frequency and Fermi velocity", "method": {"name": "r²SCAN", "program": "The DFT code and BoltzTraP2 26.3.1", "known_error": "In our tests on 28 metals, its plasma frequencies missed the measured ones by 13% in the median and were mostly too high, most of all in the magnets Fe and FeSn, at 1.7 and 2.6 times the measured."}, "notes": ["BoltzTraP2 interpolated the bands from 306 irreducible k-points. The sums over the Fermi surface are at 300 K, without spin–orbit coupling. The plasma frequency is Drude's, unscreened. All electrons are taken to have one mean free path λ, which isn't calculated. Correlations that make electrons heavier are left out."], "caution": "The crystal's structure or ground state is in some doubt; see the notes after the results.", "values": {"plasma_frequency_eV": 5.54, "rms_fermi_velocity_1e5_m_per_s": 10.6, "resistivity_times_mean_free_path_1e-16_ohm_m2": 17.3, "lowest_plasma_frequency_eV": 4.31, "highest_plasma_frequency_eV": 6.06, "resistivity_times_mean_free_path_along_best_axis_1e-16_ohm_m2": 14.4, "resistivity_times_mean_free_path_along_worst_axis_1e-16_ohm_m2": 28.7}, "structure": {"cell": {"a": 4.208, "c": 5.196}, "sites": [["Pt", "2d", "1/3", "2/3", 0.1661], ["Al", "1a", 0, 0, 0], ["Al", "2d", "1/3", "2/3", 0.647]], "relaxed_in": "r²SCAN", "starting_structure": "a calculated one from the Materials Project"}, "ground_state": {"method": "r²SCAN", "program": "dft", "energy_above_hull_meV_per_atom": 0, "magnetic_order": "none"}, "notes_on_the_results": {"notes": ["The plasma frequency is 6.06 eV in the ab plane and 4.31 along c, with a root mean square of 5.54.", "The resistivity times λ is 14.4 × 10⁻¹⁶ Ω m² in the ab plane and 28.7 along c, with a harmonic mean of 17.3.", "The remaining notes are on the crystal's structure and ground state.", "Learned potentials relaxed some other structures of this formula and put them higher, and DFT didn't calculate them, so one may still be lower."]}, "run_times": {"this_property": ["r²SCAN single point with band energies, 3 runs (5 atoms, 800 k-points): from 4 s (bands at 101 k-points) to 9 s (bands at 320 k-points) on 4 vCPUs (AMD EPYC), summing to 20 s.", "BoltzTraP2, band interpolation and Boltzmann transport, 2 runs (5 atoms): 6 s (3 bands, 101 irreducible k-points) and 8 s (4 bands, 306 irreducible k-points) on 4 vCPUs (AMD EPYC).", "Together these used 2.3 vCPU-minutes."]}}